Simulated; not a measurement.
{"formula": "Li3AlN2", "space_group": "Ia-3", "property": "orbital make-up of the electronic states", "method": {"name": "r²SCAN, with Löwdin's projections of the states", "program": "our DFT code", "known_error": "In our tests on 61 crystals, our DFT code and VASP agreed within 0.05 eV on a centre and 1 point on a share nine times in ten, but another choice of orbitals often changes a share by 10 to 60% of itself, and typically moves a centre by 0.1 eV, or by 0.3 for an early metal's d and 0.7 for a metal's p."}, "notes": ["Our DFT code projects the states on free atoms' orbitals, made orthogonal by Löwdin's method, and our own script averages over energy, so counts and shares are approximate.", "A shell's centre is the mean energy of the middle 80% of its filled states, over all its element's atoms, and its marks are the means around their 10% and 90% points. Its count includes its share of the bonds, so a formally empty shell has one too.", "What a shell has below the lowest energy that is counted, as in the 2s bands of N, O and F, is left out, so its count can be short.", "Energies are from the valence-band top, and states are counted down to −12 eV. A shell may have gaps between its marks, so its centre is a mean and needn't be a level. Weight in a distant band can pull a mark far out, and the centre too.", "The shares of the highest filled and the lowest empty state are means over any states that are degenerate with them. Those within 0.3 eV can differ, since a flatter band nearby can outweigh that state.", "The remaining notes are on the crystal's structure and ground state.", "The gap in r²SCAN is typically 20 to 30% too narrow, by our tests."], "caution": "Some of these results are doubtful; see the notes after them.", "values": {"filled_shells": {"Al 3p": {"electrons_per_atom": 1.0, "centre_eV": -2.73, "lower_mark_eV": -4.1, "upper_mark_eV": -1.2}, "N 2p": {"electrons_per_atom": 4.8, "centre_eV": -1.57, "lower_mark_eV": -3.9, "upper_mark_eV": -0.3}}, "shares_within_0.3_eV_of_the_valence_band_top_percent": {"N 2p": 95, "Al 3p": 1, "the rest": 5}, "shares_within_0.3_eV_of_the_conduction_band_bottom_percent": {"Al 3p": 52, "N 2p": 4, "the rest": 44}, "shares_of_the_highest_filled_state_percent": {"N 2p": 97, "the rest": 3}, "shares_of_the_lowest_empty_state_percent": {"Al 3p": 51, "N 2p": 3, "the rest": 46}}, "structure": {"cell": {"a": 9.425}, "sites": [["Li", "48e", 0.1112, 0.1515, 0.3757], ["Al", "16c", 0.1154, 0.1154, 0.1154], ["N", "8a", 0, 0, 0], ["N", "24d", 0.217, 0, 0.25]], "relaxed_in": "r²SCAN", "starting_structure": "a measured one from the Crystallography Open Database"}, "ground_state": {"method": "r²SCAN", "program": "our DFT code", "energy_above_hull_meV_per_atom": 0, "magnetic_order": "none"}, "notes_on_the_results": {"notes": ["The rest of the states lies in shells that aren't named, such as most elements' outer s, or in no orbital, as between the atoms. At the conduction-band bottom it is so large that the named shells are a poor description. Most metals' empty p shells aren't projected on, so their neighbours' counts and shares take in part of that weight."]}, "run_times": {"this_property": ["Our DFT code, r²SCAN single point with density of states (48 atoms, 4×4×4 k-mesh, 9×9×9 k-mesh for the density of states): 27 s on 16 vCPUs (AMD EPYC)."]}}